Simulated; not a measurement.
{"formula": "PdB2S4O16", "space_group": "P-1", "property": "relaxed structure and formation energy", "method": {"name": "r²SCAN+rVV10", "program": "dft", "known_error": "On layered crystals in our tests, it missed measured formation enthalpies by 0.08 eV per atom and volumes by 1.9% on average. Its competing phases and elements may have used any of our builds. Put on one zero, their energies agreed within 0.13 meV per atom in nine of ten, but about one magnetic run in fifty ended in another state."}, "notes": ["A learned potential took the relaxation's first steps, and DFT finished it. No distortion of lower symmetry was looked for, except any that an order of spins or orbitals brings, so the crystal may be unstable against one.", "The hull is built from a list of measured and predicted phases of these elements, in the same method. Most of those were relaxed by a learned potential and then loosely by DFT, which in a few left the potential's cell as it was.", "In our tests the cohesive energies of 22 transition metals missed by 0.4 eV per atom on average, and a compound carries its elements' errors in proportion.", "A label such as S1 counts that element's sites, in the structure's order.", "Our list of phases has no other structure of this formula, so none was compared.", "In our tests on compounds of Rh, Ir, Pd, Pt or Au with oxygen or a halogen, the gap in r²SCAN+rVV10 was typically 30 to 50% narrower than HSE06's, which may itself be too wide."], "structure": {"cell": {"a": 5.294, "b": 7.163, "c": 7.909, "alpha": 73.63, "beta": 78.81, "gamma": 92.91}, "sites": [["Pd", "1a", 0, 0, 0], ["B", "2i", 0.1022, 0.2787, 0.4781], ["S", "2i", 0.0754, 0.4266, 0.7605], ["S", "2i", 0.2669, 1.0117, 0.3128], ["O", "2i", 0.0639, 0.0832, 0.2145], ["O", "2i", 0.1158, 0.4369, 0.3119], ["O", "2i", 0.1074, 0.7366, 0.109], ["O", "2i", 0.168, 0.8069, 0.4468], ["O", "2i", 0.2147, 0.3568, 0.6038], ["O", "2i", 0.2818, 0.1398, 0.4364], ["O", "2i", 0.2648, 0.5151, 0.8257], ["O", "2i", 0.5152, 1.0035, 0.2128]], "relaxed_in": "r²SCAN+rVV10", "before_relaxation": {"source": "a guess, made by putting other elements into another crystal's structure, and relaxing or resizing it with learned potentials", "space_group": "P-1", "cell": {"a": 5.578, "b": 7.31, "c": 8.052, "alpha": 72.89, "beta": 74.21, "gamma": 86.27}, "sites": [["Pd", "1a", 0, 0, 0], ["B", "2i", 0.0859, 0.2714, 0.4709], ["S", "2i", 0.0831, 0.4143, 0.751], ["S", "2i", 0.2554, 0.9957, 0.3039], ["O", "2i", 0.0568, 0.0714, 0.2139], ["O", "2i", 0.0946, 0.4269, 0.3064], ["O", "2i", 0.0955, 0.7296, 0.1102], ["O", "2i", 0.1712, 0.7988, 0.4417], ["O", "2i", 0.1983, 0.3394, 0.5881], ["O", "2i", 0.2616, 0.1242, 0.4219], ["O", "2i", 0.2791, 0.4766, 0.8026], ["O", "2i", 0.4973, 0.9775, 0.197]]}}, "values": {"formation_energy_eV_per_atom": -1.496, "energy_above_hull_meV_per_atom": 6, "cohesive_energy_eV_per_atom": 4.75, "band_gap_eV": 1.81, "gap_is_direct": true, "least_direct_gap_eV": 1.81, "density_g_per_cm3": 3.03, "volume_Å3_per_atom": 12.2, "magnetic_order": "none", "dimensions_of_bonding": 2, "is_polar": false, "nearest_neighbours_Å": {"S–O": 1.41, "B–O": 1.46, "Pd–O": 2.0}, "neighbours": {"Pd": "6 O (2 at 2.00, 2 at 2.03 and 2 at 2.79 Å) [PdO₄ square]", "B": "4 O (1 at 1.46 and 3 at 1.47 Å)", "S1 and S2": "4 O at 1.41 to 1.54 Å", "O1 and O3": "1 S at 1.48 Å and 1 Pd at 2.00 to 2.03 Å (S–O–Pd 123°)", "O2, O4, O5 and O6": "1 B at 1.46 to 1.47 Å and 1 S at 1.52 to 1.54 Å (B–O–S 127 to 134°)", "O7": "1 S at 1.41 Å", "O8": "1 S at 1.41 Å and 1 Pd at 2.79 Å (S–O–Pd 177°)"}, "shortest_distances_of_other_pairs_Å": {"Pd–S": 3.07}, "lowest_mixture_of_other_formulas": [{"formula": "B2S2O9", "space_group": "C2", "share_of_atoms": 0.565, "formation_energy_eV_per_atom": -1.78, "structure_is_from": "the Materials Project"}, {"formula": "PdS2O7", "space_group": "P2_1/c", "share_of_atoms": 0.435, "formation_energy_eV_per_atom": -1.141, "structure_is_from": "the Materials Project"}], "energy_above_that_mixture_meV_per_atom": 6}, "notes_on_the_results": {"notes": ["Through its 6 O, Pd shares corners with 6 S. Through its 4 O, B shares corners with 4 S. Through its 4 O, S1 shares corners with 1 Pd and 2 B. Through its 4 O, S2 shares corners with 2 Pd and 2 B.", "The strongest bonds, judged by their lengths, form layers, and the shortest contact between those is Pd–O at 2.79 Å.", "The formation energy is relative to fcc Pd (ferromagnetic in r²SCAN+rVV10, unlike the real metal; the moments lower that metal by about 10 meV per Pd atom), α-rhombohedral B, orthorhombic S₈ and O₂ molecules.", "No moments survive from a start with parallel spins.", "The band gap is direct, at the zone-boundary point k = (0.5, 0, 0.5). The conduction bands are as low at the zone-boundary point k = (0, 0, 0.5), to within 0.01 eV. Here k is in the reciprocal axes of the conventional cell."]}, "run_times": {"relaxation_and_ground_state": ["The learned potential PET-MAD, first guess at the structure, which DFT may not use (23 atoms): 13 s on 4 vCPUs (AMD EPYC).", "r²SCAN+rVV10 single point (23 atoms, 36 k-points, spin-polarised): 13 s on 16 vCPUs (AMD EPYC).", "r²SCAN+rVV10 relaxation, 3 runs (23 atoms): from 9 s (45 k-points, 2 steps) to 19 s (36 k-points, 10 steps) on 16 vCPUs (AMD EPYC), summing to 40 s.", "r²SCAN+rVV10 single point with band energies, 2 runs (23 atoms, 45 k-points): 14 s (bands at 60 k-points) and 20 s (bands at 149 k-points) on 16 vCPUs (AMD EPYC).", "Together these used 24 vCPU-minutes."]}}